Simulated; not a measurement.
{"formula": "BAs", "space_group": "F-43m", "property": "the electronic and static permittivities, Born charges and optical vibrations at Γ", "method": {"name": "the dielectric response, starting from the crystal as relaxed in BLYP", "program": "our DFT code", "run_in": "BLYP", "as_run": ["Our DFT code calculated the response to a field and the vibrations at Γ by perturbation theory in BLYP, for the relaxed crystal. The k-mesh may be coarse for the vibrations. It wasn't refined further, since a small error in their forces would change the static permittivity by under 4%."], "by_quantity": ["birefringence: BLYP, of the electrons alone, at long wavelengths; in size", "refractive index: BLYP, of the electrons alone, at long wavelengths"], "in_general": "Perturbation theory gives the electronic permittivity and, except in most magnets, the Born charges. Where it can't take the ground state's functional, another stands in. Harmonic vibrations give the ions' part. Against measurements, r²SCAN's electronic permittivity was typically 5% off (HSE06's 2%), at worst 31% high or 66% low, and the top frequency 3%. Across 120 crystals, r²SCAN's static permittivity was typically 4% off below 20, and 21% above. Our DFT code gives the electrons' response and force constants. A repeat uses VASP. Our own scripts take slopes where runs give only forces or Berry phases, impose symmetry and sum rules, find the modes, and apply Gonze and Lee's formulas."}, "notes": ["Our DFT code calculated the response to a field and the vibrations at Γ by perturbation theory in BLYP, for the relaxed crystal. The k-mesh may be coarse for the vibrations. It wasn't refined further, since a small error in their forces would change the static permittivity by under 4%."], "values": {"electronic_permittivity": 9.78, "static_permittivity": 9.8, "refractive_index": 3.128, "birefringence": 0, "lowest_optical_vibration_at_Γ_in_cm⁻¹": 653, "highest_vibration_at_Γ_without_the_longitudinal_shift_in_cm⁻¹": 653, "highest_vibration_at_Γ_with_the_longitudinal_shift_in_cm⁻¹": 654}, "structure": {"cell": {"a": 4.871}, "sites": [["B", "4a", 0, 0, 0], ["As", "4c", 0.25, 0.25, 0.25]], "relaxed_in": "BLYP", "starting_structure": "a measured one from the Crystallography Open Database"}, "notes_on_the_results": {"notes": ["Electronic permittivity ε∞, with the ions held: 9.78. Well below the gap and above the vibrations, the mean gives a refractive index of 3.128.", "Born charges in e, as means over directions: B −0.28, As +0.28.", "Static permittivity, with the ions free and the cell held: 9.82.", "Optical vibrations at Γ, without the longitudinal shift, in cm⁻¹: 653* (×3). Those marked * are infrared-active. With the field that a long polar wave brings, the highest frequency in any direction is 654 cm⁻¹."]}, "run_times": {"this_calculation": ["Our DFT code, BLYP DFPT Γ-point phonons, permittivity and Born charges with their ground state (2 atoms, 7×7×7 k-mesh, 8×8×8 k-mesh for the field's response in a reduced basis): 48 s on 4 vCPUs (Intel Xeon)."]}}